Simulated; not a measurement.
{"fragment": "SiHOH", "formula": "SiH2O", "face": "hexagonal MoSi₂(10-11)", "about": "Part of a network of reactions for the thermal atomic layer deposition of MoSi2 on itself. The slab was cut from the crystal at rev-vdW-DF2's lattice (a = 4.612, c = 6.600 Å), and is 6.8 Å thick, with its lowest 45% of atoms held and Si outermost. In rev-vdW-DF2 it had the lowest surface energy, by only 0.7%, of 24 endings of 6 low-index faces that aren't polar, each in its smallest cell, at chemical potentials midway between those of the film's equilibria with its two neighbouring solids. In rev-vdW-DF2's tests of this slab with Cl, CO and an adatom, a finer k-mesh than the energies' moved an energy of adsorption by up to 0.02 eV (1.5%), a wider cell (where the site was the same) by 0.02 eV (1.3%), and more held layers by 0.03 eV (2.0%), where the percentages are of those energies' mean size. The solid MoSi2 of a cycle's reactions is the usual form, against which this one's static energy is +0.028 eV an atom in rev-vdW-DF2. The film is taken to be this form of the crystal, though it may grow in another, or be amorphous.", "method": "Plane-wave PAW DFT. rev-vdW-DF2 made the structures and vibrations, from starts that learned potentials proposed, and r²SCAN+rVV10, optB88-vdW and RPBE are single points on those structures. optB88-vdW is close kin to rev-vdW-DF2, so their agreement shows little, and RPBE has no dispersion, so it binds large fragments too weakly. A star marks what is adsorbed. Each fragment is alone in its cell on a clean face, where a film that grows is crowded and rough. Energies are electronic, with no zero-point energy unless they say so. The slab is Mo18Si42, with its lowest 27 atoms held, in a cell of 1.07 nm² by 22.5 Å, with a dipole correction. Its k-mesh is 2×2 shifted for structures and 3×3 for energies, which are extrapolated from a Gaussian smearing of 0.2 eV. Each energy had a search for lower electronic states. rev-vdW-DF2's also tested for a magnet, and the other methods have spin only where it found one. Free molecules and solids were relaxed in rev-vdW-DF2 too, in cells and meshes of their own, and each method has one cutoff for them and the slab. Atoms count as bonded within 1.22 times the sum of their covalent radii plus 0.1 Å, and hollows of different stacking aren't told apart. Wavenumbers are with the slab held still, so by the reduced mass the stretch of a bond to one of its atoms is too low, by up to about half where that atom is much the lighter.", "search": "The learned potential PET-MAD relaxed 40 starts, which were made by docking it at random sites. It then tried 16 changes to the lowest. Another learned potential relaxed 96 more starts. DFT relaxed 5 of the proposed structures.", "known_errors": ["Against 9 binding energies of H, O and small molecules on Ru, Rh and Ir, derived from measurements, the mean absolute error was 0.33 eV (29% of the mean size) in rev-vdW-DF2, 0.49 (43%) in r²SCAN+rVV10, 0.33 (29%) in optB88-vdW and 0.29 (25%) in RPBE. In rev-vdW-DF2, all of them were too strong. RPBE's error is mostly that of NH₃ and two alkanes, which it binds too weakly or not at all. In rev-vdW-DF2, 7 differences between them of over 0.2 eV (0.61 on average) were 25% off, and 100% had the right sign. So rev-vdW-DF2 missed our pass mark (0.2 eV and 25%, with differences under 50% off and 85% right in sign). Trends between faces are barely tested. No measured case had a halogen, a precursor or a large ligand, or was on Mo or a compound.", "A random 75 early fragments were searched again, about three times as hard and from another seed. In rev-vdW-DF2 that found a state over 0.1 eV lower (3% of a mean formation energy) in 6 of them, by at most 0.8 eV. The larger ones among them had had about 50 to 65 starts on PET-MAD, where later ones have 112."], "first_starts_that_became_something_else_on_PET-MAD": {"OH* + SiH*": 5}, "formation_energy_eV": {"reaction": "H2O(g) + SiH4(g) → SiHOH* + 2 H2(g)", "rev-vdW-DF2": -1.82, "r²SCAN+rVV10": -1.93, "optB88-vdW": -1.69, "RPBE": -1.06, "range": "0.87 eV, 54% of their mean size (0.24 eV without RPBE)", "signs": "agree"}, "in_rev-vdW-DF2": {"bonded": "O to 1 Si; Si to 2 Mo and 3 Si", "bonds_to_the_slab_Å": {"O1–Si(s)": [1.84], "Si3–Mo(s)": [2.52, 2.6], "Si3–Si(s)": [2.71, 2.75, 2.83]}, "own_bonds_Å": {"O1–H2": 0.98, "O1–Si3": 1.9, "Si3–H4": 1.5}, "bader_charge_e": -0.41, "bader_charges_e": {"O1": -1.45, "H2": 0.57, "Si3": 1.09, "H4": -0.63}, "work_function_eV": {"clean": 5.07, "with_it": 4.68}, "d_band_centre_of_the_bonded_atoms_when_clean_eV": -0.19, "largest_move_of_a_slab_atom_Å": 0.2, "poses_and_their_eV_above_it_on_the_structures_mesh": [["O to 1 Si; Si to 2 Mo and 3 Si", 0.0], ["Si to 1 Mo and 1 Si", 0.16], ["Si to 1 Mo and 1 Si", 0.25], ["O to 1 Si; Si to 1 Mo and 2 Si", 0.33], ["Si to 1 Mo and 2 Si", 0.39]], "structure_Å": "O1 0.00 0.00 1.12; H2 -0.80 0.06 1.69; Si3 0.87 1.58 0.53; H4 1.43 1.89 1.88; Si(s) -0.34 -0.63 -0.57; Mo(s) 1.81 0.70 -1.64; Mo(s) 0.43 3.51 -1.16; Si(s) 2.91 2.98 -0.58; Si(s) -1.85 2.18 0.00"}, "run_times": ["a search for a fragment's poses with the learned potential PET-MAD (64 atoms): 201 s on 16 vCPUs (AMD EPYC).", "relaxations with a learned potential, and not DFT (64 atoms): 14 s on one shared H100.", "rev-vdW-DF2 relaxation of a slab, 6 runs (60 to 64 atoms): 35 to 157 s each on 16 vCPUs (AMD EPYC, Intel Xeon).", "rev-vdW-DF2 single point on a slab, with a search for lower electronic states, 3 runs (60 to 64 atoms): 17 to 202 s each on 16 vCPUs (AMD EPYC).", "r²SCAN+rVV10 single point on a slab, with a search for lower electronic states, 2 runs (60 to 64 atoms): 61 to 210 s each on 16 vCPUs (AMD EPYC, Intel Xeon).", "optB88-vdW single point on a slab, with a search for lower electronic states, 2 runs (60 to 64 atoms): 48 to 101 s each on 16 vCPUs (Intel Xeon).", "RPBE single point on a slab, with a search for lower electronic states, 2 runs (60 to 64 atoms): 18 to 34 s each on 16 vCPUs (AMD EPYC, Intel Xeon).", "rev-vdW-DF2 force constants of an adsorbate by finite differences in the DFT code (64 atoms): 330 s on 16 vCPUs (Intel Xeon)."]}